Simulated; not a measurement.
{"formula": "HfO2", "space_group": "Pbca", "property": "vacancy", "of": {"defect": "Hf vacancy", "charge": 0}, "method": {"name": "r²SCAN supercell, relaxed in a fixed cell", "program": "dft", "known_error": "In 25 pure metals the vacancy's energy was 0.3 eV from the measured one on average and up to 1.1 eV off, and five vacancies other than O's in compounds with a gap were 0.2 to 1.1 eV too low; no alloy or metallic compound was checked, and of magnetic compounds only two oxides, whose O vacancies were 0.3 and 0.9 eV too high."}, "notes": ["Those differ slightly, which adds to the error of any difference between the runs, and can by itself fail a check.", "It is in a supercell of 96 atoms that repeats every 10.5 Å.", "In the compound the chemical potential of Hf is at most its element's, and wherever it is lower, the vacancy costs less by as much.", "Only the neutral defect was calculated, though in a crystal with a gap a charged one may cost less.", "The values leave out spin–orbit coupling.", "The remaining notes are on the crystal's structure and ground state.", "The measured crystal that matches it was made under high pressure, and may be only metastable at normal pressure.", "A real form can lie above another if it is made at high pressure or temperature. DFT can also misrank two forms, as r²SCAN puts rutile above anatase, and hcp Co above bcc.", "The gap in r²SCAN is typically 20 to 30% too narrow, by our tests."], "caution": "Some of these results are doubtful; see the notes after them.", "values": {"formation_energy_with_its_atom_put_in_its_element_eV": 16.19, "the_same_with_no_atom_moved_eV": 18.82, "element_as": "hcp Hf (space group P6_3/mmc)", "change_of_net_moment_muB": 2.0}, "structure": {"cell": {"a": 5.063, "b": 10.012, "c": 5.23}, "sites": [["Hf", "8c", 0.2453, 0.1155, 0.0351], ["O", "8c", 0.0023, 0.0229, 0.7385], ["O", "8c", 0.1275, 0.7102, 0.3742]], "relaxed_in": "r²SCAN", "starting_structure": "a measured one from the Crystallography Open Database"}, "ground_state": {"method": "r²SCAN", "program": "dft", "energy_above_hull_meV_per_atom": 15, "magnetic_order": "none"}, "notes_on_the_results": {"notes": ["Relaxing moves the nearest atoms: 7 O by between 1.08 Å inwards and 0.35 Å outwards. The distances that shorten by 0.4 Å or more, to under 3.6 Å, are 1 O–O from 2.73 to 1.24 Å, 1 Hf–O from 3.64 to 3.15 Å, 1 Hf–O from 4.02 to 3.41 Å, 1 Hf–O from 4.76 to 3.48 Å, 1 O–O from 2.96 to 2.42 Å, 1 O–O from 3.72 to 2.90 Å and 2 more, which may include new bonds.", "The crystal's gap in r²SCAN is 4.83 eV, and the vacancy leaves 2.0 empty states in it, about 1.1 eV above the valence band. Its filled levels lie up to about 0.2 eV above the valence band.", "Many real oxides, nitrides and halides trap a hole on one or two anions beside a cation's vacancy, and a functional without exact exchange tends to spread it. So such a vacancy's empty levels may lie much deeper in the gap, and nothing here shows that it is a shallow acceptor.", "A learned potential (PET-OMat) gave DFT its first guess. It also pushed the atoms around this vacancy to look for other minima, and found 12 low ones, of which DFT took the four lowest. One of those led DFT to the form that counts. Such a search can miss a still lower one. Six further starting structures for DFT had a new bond or two between the vacancy's anions. Those gave no clearly lower form. Also relaxed: the same site from another pushed guess, 0.21 eV higher (its largest move is O's 1.19 Å and its shortest new contact is O–O at 1.22 Å); the same site from another pushed guess, 0.28 eV higher (its largest move is O's 1.83 Å and its shortest new contact is O–O at 1.24 Å); the same site from another pushed guess, 0.39 eV higher (its largest move is O's 1.44 Å, its shortest new contact is O–O at 1.45 Å and its highest filled level lies about 0.7 eV above the valence band); the same site from a starting structure with bonded anions, 1.24 eV higher; the same site from the undistorted crystal, 1.27 eV higher; the same site from a starting structure with bonded anions, 1.39 eV higher; the same site from a starting structure with bonded anions, 2.19 eV higher; the same site from a starting structure with bonded anions, 2.49 eV higher.", "The remaining notes are on the crystal's structure and ground state.", "The crystal lies 15 meV per atom above another structure of this formula, a measured one (COD 1528988) in space group P2_1/c."]}, "run_times": {"this_property": ["The learned potential PET-OMat, relaxations of a supercell with a vacancy (95 atoms, 1 defect position): 2.9 min on 16 vCPUs (AMD EPYC).", "r²SCAN relaxation in a fixed cell, 19 runs (9 k-points): from 1.7 min (96 atoms, 5 steps) to 7.8 min (95 atoms, 25 steps) on 16 vCPUs (AMD EPYC), summing to 83 min.", "r²SCAN single point, 29 runs (95 atoms, spin-polarised): from 98 s (9 k-points) to 5.0 min (3×3×3 k-mesh) on 16 vCPUs (AMD EPYC), summing to 70 min.", "r²SCAN single point, 2 runs (24 atoms): 17 s (36 k-points) and 29 s (108 k-points) on 4 vCPUs (AMD EPYC).", "r²SCAN single point, 6 runs (95 atoms, 9 k-points, spin-polarised): 6.3 to 11 min each on 16 vCPUs (AMD EPYC), summing to 52 min.", "Together these used 56 vCPU-hours.", "Its runs, timed or not, include those on the perfect crystal, but not any shared ones behind its element's energy."]}}